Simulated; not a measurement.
{"formula": "Y3Al5O12", "space_group": "Ia-3d", "property": "point defect", "of": {"defect": "Fe on Y's site"}, "method": {"name": "DD-RSH-CAM supercell at one k-point, with the atoms relaxed from where r²SCAN left them after a search in PBEsol, and corrected for its size", "program": "VASP 6.6.1, with our DFT code for the band gap and the permittivities, and pydefect 0.10.1 for the correction", "known_error": "Only four levels of V to Ni in semiconductors were checked, which were 0.5 eV from measured ones on average and up to 1.2; those tests had no relaxation in the hybrid. This method failed a later check on 3d metals on a host atom's site, though it would have passed without the cases in Ge. It missed 4 of 13 measured levels, and we allowed at most a fifth. With each missed one put at a band edge, it was off by 27% of the gap on average, and a guess of mid-gap by 28%. That leaves out 32 more, which it hadn't settled or hadn't been run for. Of the 8 in hosts other than Ge it missed 1, and was off by 19%, against that guess's 23%."}, "notes": ["VASP then relaxed the perfect cell and eight of the defect's structures in DD-RSH-CAM, on the same lattice. The perfect cell's atoms moved by up to 0.02 Å, which gained 0.06 eV, and the defect's structures were given the same moves beforehand. The valence-band top is the perfect cell's highest level, moved by r²SCAN's step from its k-point to the true top. The gap of 8.15 eV is DD-RSH-CAM's by our DFT code on r²SCAN's structure, plus the 0.04 eV by which relaxing widened it at the cell's k-point. DD-RSH-CAM's share of exact exchange falls from 100% at short range to 29% at long range, which is the inverse of the crystal's electronic permittivity, and is half way between at 0.3 Å.", "In our tests on nine oxides of Zn, Cd or main-group metals, DD-RSH-CAM's gap was always wider than the measured one, by 0.7 eV on average. So this gap may be too wide, and levels may lie nearer one edge or both than is given.", "The remaining notes are on the crystal's structure and ground state.", "The gap in r²SCAN is typically 20 to 30% too narrow, by our tests."], "caution": "Some of these results are doubtful; see the notes after them.", "values": {"host_band_gap_eV": 8.15, "stable_charges": null, "transition_levels": [{"charges": "+3/+1", "above_valence_band_eV": null, "below_conduction_band_eV": null}, {"charges": "+1/0", "above_valence_band_eV": null, "below_conduction_band_eV": null}, {"charges": "0/-1", "above_valence_band_eV": null, "below_conduction_band_eV": null}]}, "structure": {"cell": {"a": 12.01}, "sites": [["Y", "24c", 0.125, 0, 0.25], ["Al", "16a", 0, 0, 0], ["Al", "24d", 0.375, 0, 0.25], ["O", "96h", 0.0307, 0.0504, 0.6489]], "relaxed_in": "r²SCAN", "starting_structure": "a measured one from the Crystallography Open Database"}, "ground_state": {"method": "r²SCAN", "program": "our DFT code", "energy_above_hull_meV_per_atom": 0, "magnetic_order": "none"}, "notes_on_the_results": {"notes": ["Charges from +3 to −3 were calculated, in a supercell of 80 atoms whose images lie 10.4 Å apart. There, at one mean-value k-point, away from Γ, VASP relaxed 49 defect structures with PBEsol, and then, with r²SCAN, the best at each charge that the defect held. A relaxation stops, often at its first step in the second functional, once it is predicted to gain under 4 meV more in the first or 8 meV in the second, and that gain is counted. One that runs out of steps may have up to 50 meV left. The size correction (after Kumagai and Oba) uses a static permittivity of 11.1.", "With r²SCAN, VASP also ran the states that are stable or nearly so in a larger supercell, of 160 atoms whose images lie 12.0 Å apart, but not every run there finished and came to rest. So they all keep the first cell's energies.", "As the Fermi level rises through the gap, the defect's charge seems to go from +3 to +1, then 0, then −1. (+3/+1) isn't settled, and came out 1.21 eV above the valence-band top and 6.93 eV below the conduction-band bottom. It takes more than one electron at once (negative U), and there the charge +2 lies 0.19 eV higher. (+1/0) isn't settled, and came out 2.03 eV above the valence-band top and 6.12 eV below the conduction-band bottom. (0/−1) isn't settled, and came out 4.28 eV above the valence-band top and 3.86 eV below the conduction-band bottom.", "Counting from the valence-band top, the study from r²SCAN's energies, in HSE06's gap of 6.3 eV, has (+3/+1) at 0.22 eV; (+1/0) at 0.92 eV; (0/−1) at 3.45 eV. That puts (+3/+1) 6.04 eV, (+1/0) 5.33 eV and (0/−1) 2.80 eV below HSE06's conduction-band bottom. Not all of that study's levels are settled.", "At a charge of −1, with four unpaired electrons and 97% of the atoms' spin on one Fe, it has 6 O at 2.21 to 2.36 Å, where Y had 8 O at 2.30 to 2.45 Å (of which 2 O are now 2.74 to 2.78 Å away). At a charge of 0, with five unpaired electrons and 91% of the atoms' spin on one Fe, it has 6 O at 2.07 to 2.24 Å, where Y had 8 O at 2.30 to 2.45 Å (of which 2 O are now 3.02 Å away), and lies 0.5 Å off the site. At a charge of +1, with four unpaired electrons and 78% of the atoms' spin on one Fe, it has 5 O at 1.94 to 2.05 Å, where Y had 8 O at 2.30 to 2.45 Å (of which 3 O are now 2.90 to 3.14 Å away), and lies 0.7 Å off the site. At a charge of +3, with four unpaired electrons and 61% of the atoms' spin on one Fe, it has 4 O at 1.89 to 1.96 Å, where Y had 8 O at 2.30 to 2.45 Å (of which 4 O are now 2.59 to 3.40 Å away), and lies 0.8 Å off the site.", "The defect's own relaxation in DD-RSH-CAM gained 2.25 eV at +3, 1.20 eV at +2, 1.30 eV at +1, 0.04 eV at 0, 0.15 eV at −1, 0.31 eV at −2 and 0.24 eV at −3.", "The following capture's numbers are only for information, and aren't settled, since its level isn't. At a charge of −1 the defect can capture a hole from the valence-band top, which frees 4.28 eV. The atoms then move, by 2.6 amu^½ Å in mass-weighted distance, and give 1.42 eV to phonons, so the emission peaks at 2.86 eV. Of that relaxation, 0.45 eV is the correction for the cell's size, mostly for the ions' polarisation beyond it. The motion and its forces are only those within the cell. By the forces that set off that motion, the phonons' mean energy is 63 meV, and so the Huang–Rhys factor is 23. That makes the band 0.70 eV wide at half its height in the cold, and 0.77 eV at 300 K. The two states' parabolas cross 1.4 eV up, which is the classical barrier to capture without light. Any error in DD-RSH-CAM's gap passes into these energies.", "At a charge of −3 at least one starting structure didn't settle, or rearranged the whole cell, and is left out. Where Fe has a partly filled d or f shell, its levels are less sure, since its starting structures and spins come from semilocal functionals, and a hybrid too can misplace such a shell. At a charge of +3 the host's own atoms have taken moments in the hybrid, which the runs without spin lack. That can make it far too stable, so these levels and energies can't be trusted.", "No charge more positive than +3 was calculated, though it may reach one, so a level may be missing. Only the nearest neighbours are listed, so longer bonds may be left out.", "This defect has settled charges or levels only in r²SCAN, so no other functional confirms them.", "Across a series of dopants on Y's site in this crystal, r²SCAN, HSE06 and DD-RSH-CAM agree on the trend of the levels that all three give as values. Among 6 dopants, 28 pairs of those levels have the same charges and lie at least 5% of the gap apart in some functional, and all three put 28 of these pairs in the same order. That leaves out any level that one of them doesn't settle, on which they may agree less. On whether a dopant can turn positive, negative, both or neither anywhere in the gap, they agree for 5 of the 6 whose stable charges all three give."]}, "run_times": {"this_property": ["Our DFT code, r²SCAN DFPT permittivity and Born charges with their ground state (80 atoms, 3×3×3 k-mesh, further k-points of its own for the field's response): 52 s on 16 vCPUs (Intel Xeon).", "Our DFT code, RPA@r²SCAN dielectric matrix at one q-point with its ground state (80 atoms, 1 k-point, 3,614 empty bands, 100 eV screening cutoff): 3.1 min on 16 vCPUs (AMD EPYC).", "Our DFT code, DD-RSH-CAM single point (80 atoms, 2×2×2 k-mesh): 2.1 min on 16 vCPUs (AMD EPYC).", "Our DFT code, DD-RSH-CAM's screened stand-in single point with band energies (80 atoms, 2×2×2 k-mesh, bands at 1 k-point): 2.2 min on 32 vCPUs (AMD EPYC).", "Our DFT code, r²SCAN single point (80 atoms, 3×3×3 k-mesh): 9 s on 16 vCPUs (AMD EPYC).", "Our DFT code, HSE06 single point with band energies (80 atoms, 2×2×2 k-mesh, bands at 1 k-point): 2.5 min on 32 vCPUs (AMD EPYC).", "Our DFT code, r²SCAN single point with band energies (80 atoms, 3×3×3 k-mesh, bands at 4 k-points): 14 s on 16 vCPUs (AMD EPYC).", "Our DFT code, r²SCAN DFPT Γ-point phonons, permittivity and Born charges with their ground state (80 atoms, 3×3×3 k-mesh, further k-points of its own for the field's response): 4.8 min on 16 vCPUs (AMD EPYC).", "pydefect, finite-size charge corrections, 63 runs: 2 to 4 s each on 4 vCPUs, summing to 2.5 min.", "Its runs, timed or not, include those on the perfect crystal, and the semilocal search for the defect's structures."]}}